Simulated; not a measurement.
{"fragment": "cyclo[CCCHCH(O)CHCH]", "formula": "C6H4O", "face": "Ir(100)", "about": "Part of a network of reactions for the thermal atomic layer deposition of Ir on itself. The slab was cut from the crystal at rev-vdW-DF2's lattice (a = 3.859 Å), and is 7.7 Å thick, with its lowest 60% of atoms held. In rev-vdW-DF2 its surface energy is 22% above that of the lowest face that was tried, (111). In rev-vdW-DF2's tests of this slab with Cl, CO and an adatom, a finer k-mesh than the energies' moved an energy of adsorption by up to 0.009 eV (0.5%), a wider cell (where the site was the same) by 0.02 eV (0.9%), and more held layers by 0.06 eV (3.3%), where the percentages are of those energies' mean size. This face is as it was cut. A real clean Ir(100) takes on a denser, nearly hexagonal top layer, which many adsorbates undo, and which wasn't calculated.", "method": "Plane-wave PAW DFT. rev-vdW-DF2 made the structures and vibrations, from starts that learned potentials proposed, and r²SCAN+rVV10, optB88-vdW and RPBE are single points on those structures. optB88-vdW is close kin to rev-vdW-DF2, so their agreement shows little, and RPBE has no dispersion, so it binds large fragments too weakly. A star marks what is adsorbed. Each fragment is alone in its cell on a clean face, where a film that grows is crowded and rough. Energies are electronic, with no zero-point energy unless they say so. The slab is Ir80, with its lowest 48 atoms held, in a cell of 1.19 nm² by 25 Å, with a dipole correction. Its k-mesh is 2×2 shifted for structures and 3×3 shifted for energies, which are extrapolated from a Gaussian smearing of 0.2 eV. Each energy had a search for lower electronic states. rev-vdW-DF2's also tested for a magnet, and the other methods have spin only where it found one. Free molecules and solids were relaxed in rev-vdW-DF2 too, in cells and meshes of their own, and each method has one cutoff for them and the slab. Atoms count as bonded within 1.22 times the sum of their covalent radii plus 0.1 Å, and hollows of different stacking aren't told apart. Wavenumbers are with the slab held still, so by the reduced mass the stretch of a bond to one of its atoms is too low, by up to about half where that atom is much the lighter.", "search": "The learned potential PET-MAD relaxed 112 starts, which were made by docking it at random sites. It then tried 96 changes to the lowest. Another learned potential relaxed 144 more starts. DFT relaxed 2 of the proposed structures.", "known_errors": ["Against 9 binding energies of H, O and small molecules on Ru, Rh and Ir, derived from measurements, the mean absolute error was 0.33 eV (29% of the mean size) in rev-vdW-DF2, 0.49 (43%) in r²SCAN+rVV10, 0.33 (29%) in optB88-vdW and 0.29 (25%) in RPBE. In rev-vdW-DF2, all of them were too strong. RPBE's error is mostly that of NH₃ and two alkanes, which it binds too weakly or not at all. In rev-vdW-DF2, 7 differences between them of over 0.2 eV (0.61 on average) were 25% off, and 100% had the right sign. So rev-vdW-DF2 missed our pass mark (0.2 eV and 25%, with differences under 50% off and 85% right in sign). Trends between faces are barely tested. No measured case had a halogen, a precursor or a large ligand, or was on Mo or a compound.", "A random 75 early fragments were searched again, about three times as hard and from another seed. In rev-vdW-DF2 that found a state over 0.1 eV lower (3% of a mean formation energy) in 6 of them, by at most 0.8 eV. The larger ones among them had had about 50 to 65 starts on PET-MAD, where later ones have 112."], "first_starts_that_became_something_else_on_PET-MAD": {"cyclo[C(O)CHCCCHCH]* + H*": 18, "[C]1[C][CH][CH]2[O][CH]2[CH]1*": 4, "CHCHCCCHCHO*": 3, "CHCCCHCHCHO*": 2, "others": 8}, "formation_energy_eV": {"reaction": "H2O(g) + 6 CH4(g) → cyclo[CCCHCH(O)CHCH]* + 11 H2(g)", "rev-vdW-DF2": 5.92, "r²SCAN+rVV10": 6.53, "optB88-vdW": 6.04, "RPBE": 8.44, "range": "2.52 eV, 37% of their mean size (0.61 eV without RPBE)", "signs": "agree"}, "in_rev-vdW-DF2": {"bonded": "O to 1 Ir; C to 1 Ir (×3); C to 2 Ir (×2)", "bonds_to_the_slab_Å": {"O1–Ir(s)": [2.01], "C4–Ir(s)": [2.1], "C6–Ir(s)": [2.07, 2.18], "C7–Ir(s)": [2.02, 2.2], "C8–Ir(s)": [2.13], "C10–Ir(s)": [2.21]}, "own_bonds_Å": {"O1–C2": 1.43, "C2–C4": 1.54, "C4–C6": 1.46, "C6–C7": 1.45, "C7–C8": 1.45, "C2–C10": 1.53, "C8–C10": 1.45}, "bader_charge_e": -0.81, "bader_charges_e": {"O1": -0.9, "C2": 0.53, "C4": -0.1, "C6": -0.21, "C7": -0.21, "C8": -0.08, "C10": -0.09}, "work_function_eV": {"clean": 5.81, "with_it": 5.1}, "d_band_centre_of_the_bonded_atoms_when_clean_eV": -2.02, "largest_move_of_a_slab_atom_Å": 0.26, "wavenumbers_cm-1": "133 219 227 338 363 421 440 451 513 528 547 610 690 780 835 846 882 914 920 963 990 1087 1109 1192 1243 1257 1284 1314 1321 2845 3035 3045 3079", "poses_and_their_eV_above_it_on_the_structures_mesh": [["O to 1 Ir; C to 1 Ir (×3); C to 2 Ir (×2)", 0.0], ["O to 2 Ir; C to 1 Ir (×3); C to 2 Ir (×2)", 0.07]], "structure_Å": "O1 0.00 0.00 2.05; C2 0.48 1.25 2.54; H3 0.38 1.15 3.65; C4 -0.36 2.44 2.07; H5 -1.35 2.54 2.51; C6 0.30 3.61 1.50; C7 1.75 3.74 1.52; C8 2.56 2.78 2.24; H9 3.56 3.00 2.61; C10 1.97 1.46 2.27; H11 2.60 0.65 2.67; Ir(s) -0.36 -0.45 0.13; Ir(s) -0.44 2.24 -0.02; Ir(s) -0.40 4.98 0.11; Ir(s) 2.37 5.04 0.10; Ir(s) 2.42 2.11 0.21"}, "run_times": ["a search for a fragment's poses with the learned potential PET-MAD (91 atoms): 567 s on 16 vCPUs (AMD EPYC).", "relaxations with a learned potential, and not DFT (91 atoms): 22 s on one shared H100.", "rev-vdW-DF2 relaxation of a slab, 3 runs (80 to 91 atoms): 58 to 208 s each on 16 vCPUs (AMD EPYC, Intel Xeon).", "rev-vdW-DF2 single point on a slab, with a search for lower electronic states, 4 runs (80 to 91 atoms): 29 to 1,428 s each on 16 vCPUs (AMD EPYC, Intel Xeon).", "r²SCAN+rVV10 single point on a slab, with a search for lower electronic states, 2 runs (80 to 91 atoms): 193 to 205 s each on 16 vCPUs (AMD EPYC).", "optB88-vdW single point on a slab, with a search for lower electronic states, 2 runs (80 to 91 atoms): 49 to 124 s each on 16 vCPUs (AMD EPYC, Intel Xeon).", "RPBE single point on a slab, with a search for lower electronic states, 2 runs (80 to 91 atoms): 56 to 121 s each on 16 vCPUs (AMD EPYC, Intel Xeon).", "rev-vdW-DF2 force constants of an adsorbate by finite differences in the DFT code, 2 runs (91 atoms): 1,085 to 1,272 s each on 16 vCPUs (AMD EPYC, Intel Xeon)."]}